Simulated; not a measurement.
{"formula": "Sc9Al3N2", "space_group": "P-3m1", "property": "surface energy and work function", "of": {"face": "(1 0 -1 0)", "terminations": ["2 Sc, with ScAlN at 0.90 Å, 2 Sc at 1.79 Å and ScAlN at 2.68 Å beneath it as cut", "ScAl, with 2 Sc at 0.92 Å beneath it as cut"]}, "method": {"name": "r²SCAN on a slab", "program": "dft", "known_error": "In our r²SCAN tests on four faces of Fe and Ni, work functions were 0.25 to 1.0 eV too low, and Fe's mean surface energy matched measurement; other magnets' are untested."}, "notes": ["The slab was started in the crystal's magnetic order, and no other was tried at the face.", "The surface stress is rough: in our test on one face of a metal, it went from 0.8 to 1.9 N/m with the mesh and the thickness.", "The cut breaks 20.9 Sc–Al (3.12 to 3.14 Å), 20.9 Sc–Sc (3.10 to 3.19 Å) and 2.1 Sc–N (2.20 Å) bonds per nm², for the two new faces together.", "The slab's two sides differ, so its energy and stress are their means, and any pair of numbers is in the order of the terminations.", "The slab is bare and stoichiometric. A learned potential (PET-OMat) chose its cut and starting positions, from which r²SCAN relaxed it, with its middle held. A reconstruction may have been missed, and no other thickness was tried."], "caution": "The crystal's structure or ground state is in some doubt; see the notes after the results.", "values": {"mean_surface_energy_J_per_m2": 1.53, "work_function_eV": [3.35, 3.64], "mean_tensile_surface_stress_averaged_over_directions_N_per_m": 1.0, "outer_atoms_move_out_from_slab_middle_A": [{"Sc": -0.08}, {"Sc": -0.11, "Al": -0.21}]}, "structure": {"cell": {"a": 6.252, "c": 7.669}, "sites": [["Sc", "3e", 0.5, 0, 0], ["Sc", "6i", 0.1693, 0.8307, 0.3297], ["Al", "1a", 0, 0, 0], ["Al", "2d", "1/3", "2/3", 0.6642], ["N", "2d", "1/3", "2/3", 0.1638]], "relaxed_in": "r²SCAN", "starting_structure": "a calculated one from the Alexandria database", "slab": {"atoms": 28, "thickness_A": 10.8, "surface_cell": {"a": 6.25, "b": 7.67, "gamma": 90.0}}}, "ground_state": {"method": "r²SCAN", "program": "dft", "energy_above_hull_meV_per_atom": 35, "magnetic_order": "ferromagnetic", "kind_of_order_is_decided_in_this_method": false}, "notes_on_the_results": {"notes": ["Another cut of this face gives 1.53 J/m².", "The remaining notes are on the crystal's structure and ground state.", "The magnetic order is undecided, since the lowest states are too close to rank with confidence. DFT often gives a metal weak moments that the real one lacks, so this one's may not be real."]}, "run_times": {"this_property": ["The learned potential PET-OMat, first guess at the structure, which DFT may not use (14 atoms): 9 s on 4 vCPUs (Intel Xeon).", "The learned potential PET-OMat, screening and relaxations of candidate slabs, 3 runs (at most 96 atoms): from 40 s (1 face) to 2.9 min (13 faces) on 16 vCPUs, summing to 5.0 min.", "r²SCAN relaxation in a fixed cell (28 atoms, 36 k-points, spin-polarised, cell with vacuum, 4 steps): 66 s on 4 vCPUs (AMD EPYC 9R45).", "r²SCAN relaxation in a fixed cell, 3 runs (spin-polarised, cell with vacuum, 5 steps): from 2.5 min (28 atoms, 30 k-points) to 2.6 min (42 atoms, 36 k-points) on 16 vCPUs, summing to 7.6 min.", "r²SCAN single point, 2 runs (spin-polarised): 73 s (14 atoms, 9×9×9 k-mesh) and 1.9 min (28 atoms, 81 k-points, cell with vacuum) on 4 vCPUs.", "r²SCAN single point, 6 runs (spin-polarised): from 2.5 min (28 atoms, 432 k-points) to 6.2 min (56 atoms, 36 k-points, cell with vacuum) on 16 vCPUs, summing to 25 min.", "Together these used 10 vCPU-hours.", "These runs were for 4 cuts of its faces together."]}}